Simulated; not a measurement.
{"property": "adsorption energy beyond DFT", "adsorbate": "CO", "adsorbate_name": "carbon monoxide", "adsorbate_formula": "CO", "surface": "bare Ir(111)", "series": ["Adsorption of light diatomic gases on bare Ir(111), changing the molecule", "Adsorption of CO on the close-packed faces of bare metals, changing the metal"], "definition": "The energy of the slab with one adsorbate, less those of the relaxed clean slab and the free adsorbate, so that a negative one means binding. It has no zero-point, thermal or spin–orbit term.", "slab": "The slab was cut from the bulk crystal, with 4 atomic layers. The lowest 2 are held at the bulk's places. Its cell has 64 Ir, and one adsorbate on one side, which is 0.98 per nm².", "structures": "A value beyond DFT is from single points on r²SCAN+rVV10's lattice and structures, and not at its own minimum. The structure with the adsorbate is the lowest found in which it stays whole, from poses that learned potentials proposed. Its C is bonded to 1 Ir of the surface.", "methods": {"RPA": "Exact exchange and the RPA's correlation on PBEsol's orbitals, with PAW, cutoffs of 570 eV for the orbitals and 200 eV for the response, and the DFT code's own corrections for that cutoff and for the mesh. It takes the whole slab, without spin, in a cell 22 Å high, with a shifted 2×2 mesh, and the free adsorbate in a box. The slab has Fermi–Dirac smearing of 0.1 eV.", "the functionals": "Plane-wave PAW DFT, with a dipole correction and Gaussian smearing of 0.2 eV, extrapolated to none. r²SCAN+rVV10 relaxed the slabs at a cutoff of 570 eV with a shifted 2×2 mesh, and their energies are single points with a shifted 3×3 mesh. rev-vdW-DF2, vdW-DF2 and RPBE each relaxed the lowest structure and its references again, with no search of its own (so a looser form may be lower in it) and with the slab scaled to its own lattice, at 510 eV (570 for vdW-DF2). The free adsorbate is in a box, at Γ with 0.01 eV of smearing. The DFT code's cutoffs are the middle of a smooth edge, and its single points have its search for lower electronic states. The slab's runs have no spin."}, "known_errors": {"beyond DFT": "Against 14 measured energies of H, O, I, CH₃, CO and NO on late transition metals, RPA erred by 0.12 eV (6%) on average, which met our marks; r²SCAN+rVV10 erred by 0.54 eV (27%) in the same cases. In tests of convergence alone, a finer mesh or a higher response cutoff moved the RPA by 0.01 eV (1%) on average.", "the functionals": "Against 21 measured energies of atoms, CH₃, CO and NO on late transition metals, most at a higher coverage than ours, r²SCAN+rVV10 failed our check. It missed them by 0.55 eV on average (23% of their mean), always binding too strongly, and changes between like cases by 0.14 eV (38%). The other methods' errors in the energies were 20% in rev-vdW-DF2, 8% in vdW-DF2 and 8% in RPBE. For CO and NO alone r²SCAN+rVV10's error was 51%, and it put CO on another site on 4 of 5 metals where it is measured on top. Against the RPA on its own structures, on Cu, Ru, Mo and TiN, r²SCAN+rVV10 bound molecules more strongly by 0.42 eV on average (44%, in 38 cases), and atoms and radicals by 0.45 eV (12%, in 17). rev-vdW-DF2 did so by 21% and 13%. In 70 random cases, two searches that were at least as thorough as this one differed by over 0.05 eV in five (by up to 1.2 eV, or about 50%), and in a sixth only one of them found a minimum with the molecule whole. So a lower structure is missed in a few per cent or more. In 25 cases, 1.3 to 2 times the area moved the energy by 0.02 eV on average (1%), and 0.19 at most. On ten metallic faces two more held layers moved CO's and O's energies by 0.06 eV on average (2%), and by 0.13 at most. "}, "adsorption_energy_eV": {"RPA": -1.62, "r²SCAN+rVV10": -2.3, "rev-vdW-DF2": -2.08, "vdW-DF2": -1.65, "RPBE": -1.74}, "agreement": "All the methods agree on the sign.", "structure": {"about": "In Å, from the slab's nearest atom, with z along the outward normal.", "cell_ang": [[10.844, 0.0, 0.0], [-5.422, 9.391, 0.0], [0.0, 0.0, 24.0]], "adsorbate": ["C 0.00 0.00 1.83", "O 0.00 0.00 2.98"], "nearest_atoms_of_the_slab": ["Ir 0.00 0.00 0.00", "Ir 1.36 2.37 -0.23", "Ir -1.36 2.37 -0.23", "Ir -2.74 0.00 -0.23", "Ir -1.37 -2.37 -0.23", "Ir 2.74 0.00 -0.23", "Ir 1.37 -2.37 -0.23", "Ir -1.34 0.78 -2.38", "Ir 1.34 0.77 -2.38", "Ir 0.00 -1.55 -2.38"]}, "run_times": ["the RPA on PBEsol's orbitals, in the DFT code, 2 runs (64 to 66 atoms): 168 to 178 s each on one H200.", "the RPA on PBEsol's orbitals, for the free adsorbate, in the DFT code (2 atoms): 14 s on one H200."]}